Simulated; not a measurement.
{"material": "amorphous SiO₂/largely crystalline HfO₂ with an oxide layer of 75% Na and 25% Ga", "family": "dipole layers between amorphous silica and largely crystalline hafnia", "design": {"dopant": "Ga", "codopant": "Na", "share": 75}, "added_cations_1e14_per_cm2": {"Ga": 1.81, "Na": 5.44}, "method": "Learned potentials made this structure. NEP89 quenched the two films, and PET-MAD relaxed them, and then, with every mass set to 25 u, melted the middle of the stack at 5000 K, held it at 3200 K for 4.5 ps, cooled it to 1400 K in 9 ps and then to 100 K, and relaxed it. r²SCAN at 500 eV (PAW, Γ point, dipole correction) then relaxed it for up to 12 steps, towards 0.12 eV/Å. Atoms tagged 0 stayed where the potentials put them, and those tagged 2 moved as one body. The undoped stacks' and crystalline oxides' values were calculated beforehand in the DFT code, with the same PAW files. A threshold shift is the vacuum step of a blank, which is the same stack with a layer of HfO₂, less this stack's.", "check_against_measurements": "This method missed its check: for six elements, differences between mean shifts were 0.32 V off, where 0.25 was allowed and predicting no change gives 0.44. That supports a large change's direction, and not its size. The other quantities are unchecked. No measured shift was compared for Ga. No measured shift was compared for Na.", "limits": "There is no silicon channel, gate metal or fixed charge, and the layer was put at the interface by hand. The potentials have no explicit long-range electrostatics. PET-MAD's energies favour large dipoles more than r²SCAN's do, so it probably exaggerates differences between layers. The slab's free faces can set its gap. The melt's height is fixed by an assumed volume for each oxide, which the added thickness mostly repeats.", "note": "This is one small glass. Its step scatters from glass to glass by 0.6 to 1.2 V, depending on the layer, so only the mean of many is a prediction. A state's shares are as the DFT code divides it among the atoms, and another division would give other shares.", "zero_of_the_shifts": "The blank only adds HfO₂ to HfO₂, which should shift nothing, yet its vacuum step lies 0.26 ± 0.05 V from that of the stack with no layer, for an unknown cause. So the zero of these shifts is unsure by about that much, and those from the blank were mostly more negative than the measured ones.", "threshold_shift_of_all_cells_V": {"mean": -1.174, "standard_error": 0.081, "cells": 125, "mean_from_the_stack_with_no_layer": -0.91}, "r2SCAN": {"vacuum_step_hafnia_less_silica_eV": -0.661, "slab_gap_eV": 3.845, "highest_filled_state_shares": {"O": 0.94, "Si": 0.04, "Hf": 0.01, "Na": 0.01, "Ga": 0.0}, "lowest_empty_state_shares": {"O": 0.6, "Si": 0.17, "Hf": 0.1, "Na": 0.12, "Ga": 0.01}, "threshold_shift_V": -1.161, "largest_force_left_eV_per_angstrom": 0.754, "dopants": {"Ga": {"effective_coordination_number": 4.65, "oxygen_bond_angstrom": 1.93, "share_of_its_oxygens_on_Si": 0.12, "share_of_its_oxygens_on_Hf": 0.88}, "Na": {"effective_coordination_number": 3.74, "oxygen_bond_angstrom": 2.385, "share_of_its_oxygens_on_Si": 0.64, "share_of_its_oxygens_on_Hf": 0.45}}, "Si_O_Si_bridges": 44, "oxygens_on_one_Si": 8, "O_O_bonds": 0}, "structure_from_the_learned_potentials": {"cell_angstrom": [10.5, 10.5, 28.0], "elements": "O O Si O O O O O O Si Si Si Si O O Si O Si O O O Si Si O O Si O O Si O O O O Si O Si Si O O Si O O O O O O O O Si O O O Si O O O O Si Si Si Si O Si Si O O O O O Si O O Hf O O Hf O Hf Hf O O O Hf Hf O O Hf O Hf O Hf O O O Hf O Hf O O O O O Hf O O O O O O O O O O O O O O O O Hf O O Hf Hf O O O Hf O O Hf Hf O O O Hf O O Hf Hf O Hf Hf Hf O Na O Na Na O O Ga O Na Na O Ga Na", "tags": "11001001010010001110111011101010100111100110100101100101011000010011101021212121212121112222221211111221222211121111211111121122221122221221212211111111111111", "positions_angstrom": [[8.061, 7.279, 13.63], [4.388, 8.636, 9.748], [0.344, 5.976, 6.079], [9.718, 9.804, 5.267], [2.124, 2.35, 9.959], [4.152, 6.838, 7.766], [7.251, 0.693, 5.152], [9.183, 5.054, 12.491], [0.529, 8.757, 7.386], [6.932, 10.236, 11.259], [0.458, 9.596, 8.758], [3.5, 6.407, 6.339], [5.152, 5.741, 11.722], [6.832, 5.11, 6.629], [0.654, 3.058, 7.81], [5.507, 4.121, 6.497], [6.83, 10.367, 9.64], [9.45, 8.702, 11.148], [7.367, 5.2, 8.945], [6.113, 8.684, 7.771], [1.11, 0.686, 11.666], [6.0, 4.353, 9.307], [8.202, 6.367, 12.337], [4.323, 5.068, 5.882], [0.375, 8.772, 11.979], [1.588, 9.681, 11.363], [2.967, 1.664, 7.561], [5.189, 3.599, 8.005], [1.665, 1.87, 8.364], [5.562, 2.706, 5.625], [6.737, 5.976, 11.764], [8.28, 10.356, 7.355], [6.692, 1.171, 11.911], [6.818, 10.139, 8.038], [4.544, 0.043, 5.235], [2.574, 2.592, 14.377], [1.684, 2.212, 11.552], [5.715, 9.334, 11.861], [9.655, 9.181, 9.61], [5.759, 1.071, 5.789], [3.595, 9.379, 7.386], [4.264, 7.11, 11.868], [6.272, 3.071, 10.274], [9.48, 6.137, 7.008], [2.852, 1.17, 15.171], [8.721, 3.647, 7.359], [3.735, 7.748, 5.377], [1.698, 9.301, 9.787], [0.486, 8.895, 5.752], [10.165, 4.907, 9.94], [8.862, 7.237, 11.131], [1.92, 6.02, 6.556], [4.563, 8.34, 8.19], [8.705, 2.869, 11.136], [1.916, 9.595, 5.307], [4.907, 5.224, 10.162], [0.292, 7.362, 5.182], [4.36, 8.612, 11.351], [7.177, 2.696, 11.6], [8.717, 0.44, 5.884], [3.476, 9.358, 5.758], [0.119, 4.393, 5.6], [10.071, 3.192, 6.594], [9.793, 4.12, 11.227], [9.642, 1.796, 5.882], [0.574, 0.648, 8.382], [3.068, 9.391, 11.972], [0.624, 3.376, 11.857], [6.866, 3.427, 12.967], [8.234, 5.179, 7.496], [8.361, 9.725, 11.767], [5.866, 0.78, 7.385], [6.669, 5.848, 21.322], [8.606, 2.682, 17.092], [4.92, 6.962, 21.031], [5.744, 3.983, 14.498], [6.668, 4.475, 22.794], [4.975, 4.304, 18.768], [1.422, 3.184, 22.422], [1.217, 0.161, 17.153], [3.171, 4.475, 22.793], [3.052, 0.33, 19.056], [8.42, 8.435, 22.418], [2.94, 1.409, 17.217], [1.423, 9.69, 20.835], [10.154, 0.25, 19.242], [8.498, 4.222, 18.597], [1.289, 2.666, 17.277], [3.169, 5.848, 21.319], [3.17, 9.725, 22.794], [10.17, 0.602, 21.318], [10.17, 4.478, 22.794], [3.17, 2.034, 22.848], [6.67, 7.284, 22.847], [1.365, 9.37, 18.722], [1.422, 4.439, 20.838], [10.415, 6.687, 17.342], [10.257, 5.531, 19.187], [4.896, 0.555, 17.192], [7.763, 7.724, 16.934], [4.893, 5.66, 17.298], [8.418, 4.44, 20.839], [8.42, 3.184, 22.421], [10.05, 8.278, 18.624], [10.17, 2.036, 22.846], [3.169, 7.284, 22.844], [4.92, 1.713, 21.031], [10.17, 7.287, 22.846], [8.965, 5.274, 17.009], [6.778, 5.59, 19.11], [6.521, 8.335, 19.068], [8.418, 9.689, 20.834], [8.446, 0.148, 17.168], [10.146, 3.019, 19.095], [1.189, 3.32, 14.535], [3.449, 3.066, 18.384], [8.42, 6.964, 21.03], [1.602, 5.506, 17.244], [6.248, 2.254, 15.498], [6.845, 1.531, 17.236], [4.772, 8.172, 17.193], [6.557, 3.095, 18.493], [10.146, 1.532, 17.7], [6.67, 0.599, 21.321], [1.63, 8.042, 17.102], [3.169, 5.525, 19.254], [10.169, 9.728, 22.787], [1.421, 8.434, 22.418], [4.92, 9.686, 20.837], [1.422, 1.716, 21.031], [8.26, 9.308, 18.685], [1.449, 4.133, 18.713], [4.921, 4.437, 20.836], [6.671, 2.034, 22.847], [6.671, 9.725, 22.793], [4.921, 8.432, 22.42], [6.871, 5.38, 15.24], [8.42, 1.715, 21.03], [3.17, 0.599, 21.322], [3.214, 6.913, 17.708], [1.42, 6.964, 21.029], [4.875, 9.588, 18.698], [10.169, 5.85, 21.322], [4.921, 3.183, 22.42], [3.794, 3.525, 14.968], [2.347, 5.152, 13.615], [4.601, 4.867, 12.923], [4.986, 0.571, 14.462], [0.621, 9.099, 15.2], [2.846, 2.313, 12.7], [10.028, 7.097, 15.464], [6.294, 6.962, 17.747], [3.141, 8.302, 19.15], [9.609, 3.972, 14.884], [1.632, 4.805, 9.077], [6.679, 0.34, 19.119], [8.182, 6.712, 15.379], [4.532, 1.671, 9.075]]}, "structure_after_r2SCAN": {"cell_angstrom": [10.5, 10.5, 28.0], "elements": "O O Si O O O O O O Si Si Si Si O O Si O Si O O O Si Si O O Si O O Si O O O O Si O Si Si O O Si O O O O O O O O Si O O O Si O O O O Si Si Si Si O Si Si O O O O O Si O O Hf O O Hf O Hf Hf O O O Hf Hf O O Hf O Hf O Hf O O O Hf O Hf O O O O O Hf O O O O O O O O O O O O O O O O Hf O O Hf Hf O O O Hf O O Hf Hf O O O Hf O O Hf Hf O Hf Hf Hf O Na O Na Na O O Ga O Na Na O Ga Na", "tags": "11001001010010001110111011101010100111100110100101100101011000010011101021212121212121112222221211111221222211121111211111121122221122221221212211111111111111", "positions_angstrom": [[8.382, 7.182, 13.417], [4.395, 8.59, 9.757], [0.344, 5.976, 6.079], [9.718, 9.804, 5.267], [2.213, 2.295, 9.777], [4.152, 6.838, 7.766], [7.251, 0.693, 5.152], [9.279, 4.962, 12.295], [0.529, 8.757, 7.386], [6.921, 10.189, 11.233], [0.458, 9.596, 8.758], [3.5, 6.407, 6.339], [5.253, 5.679, 11.8], [6.832, 5.11, 6.629], [0.654, 3.058, 7.81], [5.507, 4.121, 6.497], [6.82, 10.357, 9.635], [9.449, 8.649, 11.094], [7.352, 5.206, 8.936], [6.113, 8.684, 7.771], [1.097, 0.643, 11.47], [6.026, 4.31, 9.331], [8.346, 6.287, 12.104], [4.323, 5.068, 5.882], [0.349, 8.749, 11.962], [1.57, 9.621, 11.305], [2.93, 1.629, 7.354], [5.189, 3.599, 8.005], [1.675, 1.844, 8.231], [5.562, 2.706, 5.625], [6.832, 5.979, 11.674], [8.28, 10.356, 7.355], [6.825, 1.126, 11.918], [6.818, 10.139, 8.038], [4.544, 0.043, 5.235], [2.865, 1.923, 13.969], [1.788, 2.12, 11.361], [5.638, 9.405, 11.87], [9.643, 9.267, 9.613], [5.759, 1.071, 5.789], [3.595, 9.379, 7.386], [4.389, 7.06, 11.899], [6.428, 3.027, 10.251], [9.48, 6.137, 7.008], [3.442, 0.502, 14.565], [8.721, 3.647, 7.359], [3.735, 7.748, 5.377], [1.691, 9.189, 9.743], [0.486, 8.895, 5.752], [10.15, 4.773, 9.754], [8.974, 7.155, 10.888], [1.92, 6.02, 6.556], [4.563, 8.34, 8.19], [8.86, 2.717, 11.13], [1.916, 9.595, 5.307], [4.925, 5.09, 10.268], [0.292, 7.362, 5.182], [4.348, 8.554, 11.36], [7.314, 2.65, 11.589], [8.717, 0.44, 5.884], [3.476, 9.358, 5.758], [0.119, 4.393, 5.6], [10.071, 3.192, 6.594], [9.905, 4.006, 11.081], [9.642, 1.796, 5.882], [0.574, 0.648, 8.382], [3.002, 9.248, 11.958], [0.816, 3.375, 11.694], [7.039, 3.354, 12.984], [8.234, 5.179, 7.496], [8.28, 9.536, 11.764], [5.866, 0.78, 7.385], [7.276, 4.946, 20.664], [9.123, 1.794, 16.452], [5.527, 6.059, 20.373], [5.815, 3.716, 14.583], [7.275, 3.572, 22.136], [5.577, 3.363, 18.093], [2.029, 2.282, 21.764], [1.835, -0.739, 16.473], [3.778, 3.573, 22.134], [3.676, -0.587, 18.412], [9.028, 7.532, 21.76], [3.564, 0.517, 16.619], [2.03, 8.787, 20.177], [10.775, -0.602, 18.561], [9.091, 3.314, 17.972], [1.933, 1.752, 16.703], [3.776, 4.946, 20.661], [3.777, 8.822, 22.136], [10.777, -0.301, 20.66], [10.777, 3.575, 22.136], [3.777, 1.132, 22.19], [7.277, 6.382, 22.188], [2.005, 8.487, 18.065], [2.029, 3.536, 20.18], [10.924, 5.836, 16.786], [10.846, 4.647, 18.548], [5.522, -0.405, 16.518], [8.818, 6.87, 16.56], [5.283, 4.529, 16.479], [9.025, 3.537, 20.181], [9.028, 2.282, 21.763], [10.747, 7.404, 18.136], [10.777, 1.134, 22.188], [3.776, 6.381, 22.186], [5.527, 0.81, 20.373], [10.777, 6.385, 22.188], [9.595, 4.329, 16.377], [7.32, 4.71, 18.341], [7.188, 7.464, 18.353], [9.026, 8.786, 20.176], [9.008, -0.694, 16.542], [10.733, 2.129, 18.41], [1.329, 2.239, 14.15], [4.057, 2.109, 17.845], [9.027, 6.061, 20.372], [2.134, 4.61, 16.595], [6.454, 1.897, 15.399], [7.365, 0.704, 16.765], [5.466, 7.107, 16.555], [7.216, 2.152, 18.143], [10.745, 0.656, 17.006], [7.277, -0.304, 20.663], [2.196, 7.121, 16.464], [3.798, 4.63, 18.583], [10.776, 8.825, 22.129], [2.028, 7.532, 21.76], [5.527, 8.784, 20.179], [2.029, 0.813, 20.373], [8.934, 8.446, 18.052], [2.05, 3.243, 18.062], [5.528, 3.534, 20.178], [7.278, 1.132, 22.189], [7.278, 8.823, 22.135], [5.528, 7.53, 21.762], [7.254, 5.17, 15.185], [9.027, 0.813, 20.372], [3.777, -0.304, 20.664], [3.799, 5.976, 17.018], [2.027, 6.062, 20.371], [5.521, 8.609, 18.036], [10.776, 4.947, 20.664], [5.528, 2.281, 21.762], [3.907, 2.991, 14.621], [1.921, 4.56, 14.088], [4.847, 4.881, 13.106], [5.566, 0.243, 13.948], [1.238, 8.226, 14.552], [3.123, 2.038, 12.284], [10.738, 6.076, 14.746], [7.059, 6.024, 16.948], [3.78, 7.395, 18.446], [9.713, 2.952, 14.462], [1.705, 4.763, 9.086], [7.256, -0.539, 18.49], [8.87, 6.107, 14.82], [4.446, 1.666, 8.975]]}, "run_times": ["melt and quench of 2 cells with the learned potential PET-MAD, 64 runs (158 atoms): 2,685 to 6,241 s each on 4 vCPUs (AMD EPYC, Intel Xeon).", "r²SCAN relaxation, 125 runs (158 atoms): 138 to 780 s each on 16 vCPUs (AMD EPYC, Intel Xeon).", "HSE06 single point, 4 runs (158 atoms): 514 to 1,085 s each on 16 vCPUs (AMD EPYC, Intel Xeon)."]}